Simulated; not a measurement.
{"formula": "MgSiO3", "space_group": "R-3", "property": "point defect", "of": {"defect": "Li on Mg's site"}, "method": {"name": "r²SCAN supercell at one k-point, searched from several starting structures in PBEsol, relaxed in VASP, given its energies by single points in our DFT code, corrected for its size, and set against HSE06's band edges", "program": "VASP 6.6.1 for the supercells' structures, with our DFT code for their energies, our DFT code for the band edges and the permittivity, and pydefect 0.10.1 for the correction", "known_error": "Twenty-four acceptors' levels were 0.26 eV from measured ones on average, and mostly too deep, and localised holes were up to 0.8 eV too deep; formation energies were 0.5 eV off for Schottky and Frenkel pairs, nearly all in halides, and a like calculation of neutral oxygen vacancies was 0.8 eV off. All those tests but the oxygen vacancies' had VASP's energies for the supercells, and not our DFT code's. The cells weren't relaxed again in our DFT code, which would usually change the energies only slightly. A capture's relaxation and emission peak are more sensitive to that."}, "notes": ["Charges from +3 to −1 were calculated, in a supercell of 80 atoms whose images lie 9.5 Å apart. There, at one mean-value k-point, away from Γ, VASP relaxed 18 defect structures with PBEsol, and then, with r²SCAN, the best at each charge that the defect held. A relaxation stops, often at its first step in the second functional, once it is predicted to gain under 4 meV more in the first or 8 meV in the second, and that gain is counted. One that runs out of steps may have up to 50 meV left. The size correction (after Kumagai and Oba) uses a static permittivity of 9.2 to 9.3 by axis.", "The remaining notes are on the crystal's structure and ground state.", "The gap in r²SCAN is typically 20 to 30% too narrow, by our tests."], "caution": "Some of these results are doubtful; see the notes after them.", "structure": {"cell": {"a": 4.731, "c": 13.562}, "sites": [["Mg", "6c", 0, 0, 0.1404], ["Si", "6c", 0, 0, 0.3422], ["O", "18f", 0.0113, 0.3807, 0.9264]], "relaxed_in": "r²SCAN", "starting_structure": "a calculated one from the Materials Project"}, "values": {"host_band_gap_eV": 8.13, "stable_charges": [0, -1], "further_charges_may_be_stable": true, "transition_levels": [{"charges": "0/-1", "above_valence_band_eV": 1.67, "below_conduction_band_eV": 6.47, "kind": "hole localised at the defect"}], "formation_energy_with_fermi_level_at_valence_band_top_eV": {"+1": null, "0": 1.37, "-1": 3.03}, "formation_energy_with_fermi_level_in_mid_gap_eV": -1.03, "growth_for_these_energies": {"favours_the_defect": "most", "chemical_potentials_from_elements_at_0_K_eV": {"Li": -3.14, "Mg": -5.14}, "in_equilibrium_with": ["the phases into which the crystal would decompose, in its place", "O₂ gas at 1000 K and 1 bar", "solid SiO₂ from the Materials Project", "solid Mg₂SiO₄ from the Materials Project", "solid Li₂Si₂O₅ from the Materials Project"]}, "unpaired_electrons": {"0": 1, "-1": 0}, "capture_of_a_carrier": {"charge_before": 0, "captures": "electron", "zero_phonon_line_eV": 6.47, "relaxation_energy_eV": 1.46, "mean_phonon_energy_meV": 81, "huang_rhys_factor": 18.1, "classical_barrier_to_nonradiative_capture_eV": 4.27, "emission_peak_if_radiative_eV": 5.0, "emission_width_at_300_K_eV": 0.85}}, "ground_state": {"method": "r²SCAN", "program": "our DFT code", "energy_above_hull_meV_per_atom": 109, "magnetic_order": "none"}, "notes_on_the_results": {"notes": ["Aligned by the mean electrostatic potential, HSE06's valence-band top lies 0.89 eV below r²SCAN's, and its conduction-band bottom 0.16 eV above r²SCAN's, whose gap is 7.09 eV with the supercell's settings. Unless it is said below, a deep level stays put while those edges move, so its depth changes by that edge's shift.", "The formation energies and levels are from single points in our DFT code with r²SCAN, at the same k-point, on the structures that VASP relaxed: the perfect cell's and the defect's at charges of +2, +1, 0 and −1, and also as the trapped hole distorts it. The elements' energies are our DFT code's too, as the chemical potentials are. The structures, the spins, the orbitals that decide which states count and the relaxation that follows a capture are VASP's. So are r²SCAN's own gap and band edges above, and the energy by which the perfect crystal traps a carrier, which therefore compares only roughly with the energies here.", "At the level (0/−1) the hole is localised on a single O (one with 1 Li, 1 Mg and 2 Si neighbours). Its energy is taken from the orbital that it empties, in the distorted cell with that orbital filled, since r²SCAN would spread it out, and moves with the valence-band top from r²SCAN to HSE06. It isn't known whether the defect can turn positive, since no starting structure put a second hole into the first one's distortion.", "At a charge of −1, it has 6 O at 1.95 to 2.29 Å, where Mg had 6 O at 1.99 to 2.17 Å. At a charge of 0 the defect has the localised hole. 76% of its orbital is on one O, with 9% on another O nearby. The first O's 2 bonds to Si, of 1.73 to 1.79 Å, lengthen by between 0.09 and 0.14 Å, its bond to Mg, of 1.95 Å, lengthens by 0.07 Å, and its bond to Li, of 2.29 Å, lengthens by 0.28 Å.", "At a charge of +1 it or the atoms near it can rearrange, but the best such structure that was found didn't come out stable: it has 6 O at 1.94 to 2.27 Å, where Mg had 6 O at 1.99 to 2.17 Å, and one O atom has moved 0.9 Å off its site, and two O have formed a bond of 1.55 Å.", "These energies put the crystal 102 meV per atom above its competing phases of other formulas, so it is taken as level with them, which narrows the chemical potentials' range or fixes them.", "At a charge of 0 the defect can capture an electron from the conduction-band bottom, which frees 6.47 eV. The atoms then move, by 1.5 amu^½ Å in mass-weighted distance, and give 1.46 eV to phonons, so the emission peaks at 5.00 eV. Of that relaxation, 0.45 eV is the correction for the cell's size, mostly for the ions' polarisation beyond it. The motion and its forces are only those within the cell. By the forces that set off that motion, the phonons' mean energy is 81 meV, and so the Huang–Rhys factor is 18. That makes the band 0.81 eV wide at half its height in the cold, and 0.85 eV at 300 K. The two states' parabolas cross 4.3 eV up, which is the classical barrier to capture without light. Any error in HSE06's gap passes into these energies. Stiff modes rule the phonons' mean energy, so the Huang–Rhys factor is a lower bound. In our tests in GaN, this method's emission peaks were 0.15 to 0.9 eV too low.", "By this method a hole also traps itself in the perfect crystal, by 0.93 eV, so no more than the rest of its depth binds it to the defect.", "O₂ is taken as no richer than at 1000 K and 1 bar, and all else is at 0 K. With the Fermi level less than 5.10 eV below the conduction-band bottom its energy is below zero, so it would form until it had pushed the Fermi level back. No growth is in equilibrium with so unstable a crystal. Its own atoms' chemical potentials are on average 0.10 eV higher than those that are used, and one element's may be many times that, which would shift the formation energies, but not the levels.", "Only the nearest neighbours are listed, so longer bonds may be left out. HSE06 often makes so wide a gap too narrow, by a few tenths of an eV or, in the widest, by over 2 eV, so levels may lie further from one edge or both than is given, and one just inside the true gap may be missed. The edges' error also passes into the formation energies of charged states, and of those with a shallow or localised carrier.", "With two or more holes, this defect may have a lower structure than the search found, since two O atoms can then bond, and not every pair was tried. So the values that this is likeliest to change aren't given, and the others are for the structures that were found.", "The remaining notes are on the crystal's structure and ground state.", "The crystal lies 109 meV per atom above another structure of this formula, a measured one (COD 1548551) in space group P2_1/c."]}, "run_times": {"this_property": ["Our DFT code, r²SCAN single point (10 atoms, 100 k-points): 5 s on 4 vCPUs (AMD EPYC).", "Our DFT code, HSE06 single point with band energies (10 atoms, 4×4×4 k-mesh, bands at 1 k-point): 11 s on 16 vCPUs (AMD EPYC).", "Our DFT code, r²SCAN single point with band energies (10 atoms, 6×6×6 k-mesh, bands at 4 k-points): 7 s on 4 vCPUs (AMD EPYC).", "Our DFT code, r²SCAN DFPT Γ-point phonons, permittivity and Born charges with their ground state (10 atoms, 100 k-points, further k-points of its own for the field's response): 11 s on 16 vCPUs (AMD EPYC).", "pydefect, finite-size charge corrections, 26 runs: 2 to 4 s each on 4 vCPUs (AMD EPYC), summing to 58 s.", "Our DFT code, r²SCAN single point, 6 runs (80 atoms, 1 k-point): from 14 s (charged cell) to 38 s (spin-polarised, charged cell) on 4 vCPUs (Intel Xeon), summing to 2.4 min.", "Our DFT code, r²SCAN single point with band energies (10 atoms, 6×6×6 k-mesh, bands at 18 k-points): 7 s on 4 vCPUs (Intel Xeon).", "Its runs, timed or not, include those on the perfect crystal, and any on an element, but not those behind its hull of competing phases."]}}